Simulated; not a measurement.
{"formula": "Y2Cr2Ge2C", "space_group": "C2/m", "property": "magnetocrystalline anisotropy and orbital moments", "method": {"name": "r²SCAN with spin–orbit coupling, in the projected form, by second variation, summed by tetrahedra", "program": "dft", "known_error": "On 20 ferromagnetic metals in our tests, given their measured structures and orders, it had the measured easy direction for 16 and the anisotropy constant within a factor of two for 10, but another order can reverse its sign. r²SCAN has no unique form for spins that can tilt. On 60 random magnets with small cells, in the DFT code but with smearing, older PAW data and coarser k-meshes, the spin–orbit part in its multicollinear form, which we trust less, differed from the projected form's by a median of 21%, and had the other sign for 6. In the projected form, second variation came within 10% of self-consistent runs for 56 of the 58 of those that had both."}, "notes": ["In the calculated order, spins are opposed in all of the Cr–Cr pairs at 2.74 Å and in none at 3.81 Å. The real crystal's pattern can be another.", "The anisotropy is for 0 K, and includes the dipolar energy. We haven't tested the orbital moments against measurements.", "The remaining notes are on the crystal's structure and ground state.", "r²SCAN can give a metal moments that are too large, or that the real one lacks, and can choose the wrong order."], "structure": {"cell": {"a": 10.798, "b": 3.941, "c": 7.026, "beta": 125.62}, "sites": [["Y", "4i", 0.4347, 0, 0.7101], ["Cr", "4i", 0.2009, 0, 0.0771], ["Ge", "4i", 0.1446, 0, 0.6732], ["C", "2a", 0, 0, 0]], "relaxed_in": "r²SCAN", "starting_structure": "a calculated one from the Alexandria database"}, "values": {"anisotropy_constant_MJ_per_m3": 0.078, "anisotropy_energy_meV_per_magnetic_atom": 0.029, "easy_axis": "[0.27 0 1]", "hard_axis": "[301]", "direction_is_clear_of_the_k_point_error": true, "orbital_moments_μB": {"spins along [0.27 0 1]": {"Cr": -0.015}, "spins along b": {"Cr": -0.015}}}, "ground_state": {"method": "r²SCAN", "program": "dft", "energy_above_hull_meV_per_atom": 0, "magnetic_order": "antiferromagnetic"}, "notes_on_the_results": {"notes": ["Spin–orbit coupling is added to the collinear state by second variation. In r²SCAN the spin moments within atomic spheres are Cr ±2.09, C ±0.25 μB.", "The easiest direction is [0.27 0 1]. Spins along b cost 0.0295 meV per magnetic atom more, and along [301], the hardest, 0.1895. The barrier between the first two is K = 0.078 MJ/m³, to within about 0.001 from the k-points and how they are summed.", "In meV per magnetic atom, the energy along b less that along [0.27 0 1] is made of +0.0252 from spin–orbit coupling in second variation with smearing, −0.0004 from removing the smearing and +0.0047 from the dipolar fields between the atoms (without a sample's shape). Half the change in each element's spin–orbit energy is Y −0.0006, Cr +0.0318, Ge −0.0058, C +0.0000. That splits what two elements cause together equally between them, and would add up to the first part if second order were exact.", "Orbital moments are means over a site's atoms, projected on orthogonalised (Löwdin) atomic orbitals, in second variation, and positive where parallel to the atom's spin.", "The dipolar part is summed over the spin density of the run without spin–orbit coupling. It leaves out each atom's field on itself, taking an atom to be all the points that lie nearest to it. With touching spheres as the atoms, it would be +0.0049 meV per magnetic atom, in place of +0.0047.", "In its projected form, r²SCAN sees the spin density only along the direction that is being tested, so a tilt of the spins away from that direction has no exchange field.", "The finest k-mesh has 1,536 points. The directions' energies are summed on it by tetrahedra, which have no smearing but converge more slowly with the k-mesh. The density, the spin and orbital moments and the elements' shares have a Gaussian smearing of 0.1 eV. The PAW data and the cutoff, of 528 eV, are the defaults of the DFT code."]}, "run_times": {"this_property": ["r²SCAN single point (14 atoms, 192 k-points, spin-polarised): 20 s on 8 vCPUs (Intel Xeon).", "NumPy and SciPy, dipolar sum over the spin density: 4 s on 8 vCPUs (Intel Xeon).", "r²SCAN single point with force-theorem magnetic anisotropy, continued from the converged state, 2 runs (14 atoms, 192 k-points, spin-polarised): 77 s and 5.7 min (1,536-point k-mesh for the non-self-consistent bands) on 8 vCPUs (Intel Xeon).", "Together these used 59 vCPU-minutes."]}}